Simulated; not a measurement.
{"formula": "KScO2", "space_group": "R-3m", "property": "point defect", "of": {"defect": "K on Sc's site"}, "method": {"name": "r²SCAN supercell at one k-point, searched from several starting structures in PBEsol, relaxed in VASP, given its energies by single points in our DFT code, corrected for its size, and set against HSE06's band edges", "program": "VASP 6.6.1 for the supercells' structures, with our DFT code for their energies, our DFT code for the band edges and the permittivity, and pydefect 0.10.1 for the correction", "known_error": "This sort of defect wasn't checked systematically, but donors' levels deeper than 0.1 eV were 0.4 eV from measured ones on average, and anion vacancies' 0.6 eV, and localised holes were up to 0.8 eV too deep; formation energies were 0.5 eV off for Schottky and Frenkel pairs, nearly all in halides, and a like calculation of neutral oxygen vacancies was 0.8 eV off. All those tests but the oxygen vacancies' had VASP's energies for the supercells, and not our DFT code's. The cells weren't relaxed again in our DFT code, which would usually change the energies only slightly. A capture's relaxation and emission peak are more sensitive to that."}, "notes": ["Charges from 0 to −2 were calculated, in a supercell of 64 atoms whose images lie 9.6 Å apart. There, at one mean-value k-point, away from Γ, VASP relaxed eight defect structures with PBEsol, and then, with r²SCAN, the best at each charge that the defect held. A relaxation stops, often at its first step in the second functional, once it is predicted to gain under 4 meV more in the first or 8 meV in the second, and that gain is counted. One that runs out of steps may have up to 50 meV left. The size correction (after Kumagai and Oba) uses a static permittivity of 8.4 to 19.0 by axis.", "The remaining notes are on the crystal's structure and ground state.", "The gap in r²SCAN is typically 20 to 30% too narrow, by our tests."], "caution": "Some of these results are doubtful; see the notes after them.", "structure": {"cell": {"a": 3.213, "c": 18.314}, "sites": [["K", "3a", 0, 0, 0], ["Sc", "3b", 0, 0, 0.5], ["O", "6c", 0, 0, 0.226]], "relaxed_in": "r²SCAN", "starting_structure": "a calculated one from the Materials Project"}, "values": {"host_band_gap_eV": 5.36, "stable_charges": [0, -1, -2], "further_charges_may_be_stable": true, "transition_levels": [{"charges": "0/-1", "above_valence_band_eV": null, "below_conduction_band_eV": null}, {"charges": "-1/-2", "above_valence_band_eV": 1.69, "below_conduction_band_eV": 3.68, "kind": "hole localised at the defect"}], "formation_energy_with_fermi_level_at_valence_band_top_eV": {"0": null, "-1": 4.19, "-2": 5.88}, "formation_energy_with_fermi_level_in_mid_gap_eV": 0.51, "growth_for_these_energies": {"favours_the_defect": "most", "chemical_potentials_from_elements_at_0_K_eV": {"K": -1.3, "Sc": -8.6}, "in_equilibrium_with": ["O₂ gas at 1000 K and 1 bar", "solid K₁₄Sc₄O₁₃ (structure by analogy)"]}, "opposite_growth": {"chemical_potentials_from_elements_at_0_K_eV": {"K": 0.0, "Sc": -2.28}, "in_equilibrium_with": ["elemental K", "solid Sc₂O₃ from the Materials Project"], "adds_to_formation_energy_eV": 5.02}, "unpaired_electrons": {"-1": 1, "-2": 0}, "capture_of_a_carrier": {"charge_before": -1, "captures": "electron", "zero_phonon_line_eV": 3.68, "relaxation_energy_eV": 1.1, "mean_phonon_energy_meV": 51, "huang_rhys_factor": 21.7, "classical_barrier_to_nonradiative_capture_eV": 1.5, "emission_peak_if_radiative_eV": 2.57, "emission_width_at_300_K_eV": 0.64}}, "ground_state": {"method": "r²SCAN", "program": "our DFT code", "energy_above_hull_meV_per_atom": 0, "magnetic_order": "none"}, "notes_on_the_results": {"notes": ["Aligned by the mean electrostatic potential, HSE06's valence-band top lies 0.71 eV below r²SCAN's, and its conduction-band bottom 0.48 eV above r²SCAN's, whose gap is 4.18 eV with the supercell's settings. Unless it is said below, a deep level stays put while those edges move, so its depth changes by that edge's shift.", "The formation energies and levels are from single points in our DFT code with r²SCAN, at the same k-point, on the structures that VASP relaxed: the perfect cell's and the defect's at charges of 0, −1 and −2, and also as the trapped hole distorts it. The elements' energies are our DFT code's too, as the chemical potentials are. The structures, the spins, the orbitals that decide which states count, the band masses and the relaxation that follows a capture are VASP's. So are r²SCAN's own gap and band edges above, and the energy by which the perfect crystal traps a carrier, which therefore compares only roughly with the energies here.", "The level (0/−1) isn't given: a further hole may well be held like the one before it, but this method can't show how deeply. At the level (−1/−2) the hole is localised on a single O (one with 4 K and 2 Sc neighbours). Its energy is taken from the orbital that it empties, in the distorted cell with that orbital filled, since r²SCAN would spread it out, and moves with the valence-band top from r²SCAN to HSE06. It isn't known whether the defect can turn positive.", "At a charge of −2, it has 6 O at 2.44 Å, where Sc had 6 O at 2.15 Å. At a charge of −1 the defect has the localised hole. 68% of its orbital is on one O, with 19% in all on two K nearby. The O's 2 bonds to Sc, of 2.08 Å, lengthen by 0.21 Å, and its 4 bonds to K, of 2.44 to 2.73 Å, shorten by between 0.01 and 0.05 Å.", "At a charge of −1 the defect can capture an electron from the conduction-band bottom, which frees 3.68 eV. The atoms then move, by 1.9 amu^½ Å in mass-weighted distance, and give 1.10 eV to phonons, so the emission peaks at 2.57 eV. Of that relaxation, 0.43 eV is the correction for the cell's size, mostly for the ions' polarisation beyond it. The motion and its forces are only those within the cell. By the forces that set off that motion, the phonons' mean energy is 51 meV, and so the Huang–Rhys factor is 22. That makes the band 0.56 eV wide at half its height in the cold, and 0.64 eV at 300 K. The two states' parabolas cross 1.5 eV up, which is the classical barrier to capture without light. Any error in HSE06's gap passes into these energies. Stiff modes rule the phonons' mean energy, so the Huang–Rhys factor is a lower bound. In our tests in GaN, this method's emission peaks were 0.15 to 0.9 eV too low.", "These further numbers aren't settled. A state at a charge of 0 isn't counted, since this method can't put a further, loosely held hole on the same footing as the trapped first one. If it is counted, then by r²SCAN's own states, at 0, −1 and −2, without the trapped one, (0/−1) lies 0.61 eV above the valence-band top.", "By this method a hole also traps itself in the perfect crystal, by 0.43 eV, so no more than the rest of its depth binds it to the defect.", "These numbers aren't settled, and are only for information. With the Fermi level at the valence-band top, the formation energy came out at 4.10 eV or less at a charge of 0. A bound isn't a run's energy, but that of the next charge with a weakly bound carrier added.", "O₂ is taken as no richer than at 1000 K and 1 bar, and all else is at 0 K. With the Fermi level less than 2.43 eV below the conduction-band bottom its energy is below zero, so it would form until it had pushed the Fermi level back. The supercell's shape and volume were held, and the strain around this K reaches its images, so the formation energies may be too high or too low.", "Only the nearest neighbours are listed, so longer bonds may be left out. HSE06 often makes so wide a gap too narrow, by a few tenths of an eV or, in the widest, by over 2 eV, so levels may lie further from one edge or both than is given, and one just inside the true gap may be missed. The edges' error also passes into the formation energies of charged states, and of those with a shallow or localised carrier."]}, "run_times": {"this_property": ["Our DFT code, r²SCAN single point (4 atoms, 196 k-points): 2 s on 4 vCPUs (AMD EPYC).", "Our DFT code, HSE06 single point with band energies (4 atoms, 100 k-points, bands at 4 k-points): 77 s on 16 vCPUs (Intel Xeon).", "Our DFT code, r²SCAN single point with band energies (4 atoms, 432 k-points, bands at 4 k-points): 4 s on 4 vCPUs (AMD EPYC).", "Our DFT code, r²SCAN DFPT Γ-point phonons, permittivity and Born charges with their ground state (4 atoms, 196 k-points, further k-points of its own for the field's response): 13 s on 4 vCPUs (AMD EPYC).", "pydefect, finite-size charge corrections, 12 runs: 2 to 6 s each on 4 vCPUs (AMD EPYC), summing to 37 s.", "Our DFT code, r²SCAN single point, 5 runs (64 atoms, 1 k-point): from 15 s (charged cell) to 49 s (spin-polarised, charged cell) on 4 vCPUs (Intel Xeon), summing to 2.0 min.", "Our DFT code, r²SCAN single point with band energies (4 atoms, 432 k-points, bands at 26 k-points): 20 s on 4 vCPUs (Intel Xeon).", "Its runs, timed or not, include those on the perfect crystal, and any on an element, but not those behind its hull of competing phases."]}}